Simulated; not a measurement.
{"formula": "Na5AgAs2", "space_group": "P6_3/mmc", "property": "relaxed structure and formation energy", "method": {"name": "r²SCAN+rVV10", "program": "dft"}, "notes": ["A learned potential took the relaxation's first steps, and DFT finished it. No distortion of lower symmetry was looked for, except any that an order of spins or orbitals brings, so the crystal may be unstable against one.", "The hull is built from a list of measured and predicted phases of these elements, in the same method. Most of those were relaxed by a learned potential and then loosely by DFT, which in a few left the potential's cell as it was.", "In our tests the cohesive energies of 22 transition metals missed by 0.4 eV per atom on average, and a compound carries its elements' errors in proportion.", "A label such as Na1 counts that element's sites, in the structure's order.", "The formation energy is relative to bcc Na, fcc Ag and grey As.", "Our list of phases has no other structure of this formula, so none was compared."], "caution": "Some of these results are doubtful; see the notes after them.", "structure": {"cell": {"a": 5.061, "c": 17.833}, "sites": [["Na", "2c", "1/3", "2/3", 0.25], ["Na", "4e", 0, 0, 0.1353], ["Na", "4f", "1/3", "2/3", 0.0521], ["Ag", "2d", "1/3", "2/3", 0.75], ["As", "4f", "1/3", "2/3", 0.6121]], "relaxed_in": "r²SCAN+rVV10", "before_relaxation": {"source": "a calculated one from the Alexandria database", "space_group": "P6_3/mmc", "cell": {"a": 5.144, "c": 18.076}, "sites": [["Na", "2c", "1/3", "2/3", 0.25], ["Na", "4e", 0, 0, 0.1351], ["Na", "4f", "1/3", "2/3", 0.0527], ["Ag", "2d", "1/3", "2/3", 0.75], ["As", "4f", "1/3", "2/3", 0.612]]}}, "values": {"formation_energy_eV_per_atom": -0.463, "energy_above_hull_meV_per_atom": 34, "cohesive_energy_eV_per_atom": 2.33, "band_gap_eV": 0.72, "gap_is_direct": true, "least_direct_gap_eV": 0.72, "density_g_per_cm3": 3.13, "volume_Å3_per_atom": 24.72, "magnetic_order": "none", "dimensions_of_bonding": 3, "is_polar": false, "nearest_neighbours_Å": {"Ag–As": 2.46, "Na–Ag": 2.92, "Na–As": 2.93}, "neighbours": {"Na1": "3 Ag at 2.92 Å and 8 Na (2 at 3.53 and 6 at 3.57 Å)", "Na2": "3 As at 2.95 Å, 6 Na (3 at 3.28 and 3 at 3.57 Å) and 3 Ag at 3.57 Å", "Na3": "4 As (1 at 2.93 and 3 at 3.11 Å) and 7 Na (3 at 3.28, 3 at 3.46 and 1 at 3.53 Å) [NaAs₄ tetrahedron]", "Ag": "2 As at 2.46 Å (180° apart) and 3 Na at 2.92 Å", "As": "1 Ag at 2.46 Å and 7 Na (1 at 2.93, 3 at 2.95 and 3 at 3.11 Å) [AsAgNa₇ cube]"}, "lowest_mixture_of_other_formulas": [{"formula": "Na3As", "space_group": "P6_3/mmc", "share_of_atoms": 0.5, "formation_energy_eV_per_atom": -0.544, "structure_is_from": "the Materials Project"}, {"formula": "Na2AgAs", "space_group": "Cmcm", "share_of_atoms": 0.5, "formation_energy_eV_per_atom": -0.449, "structure_is_from": "the Materials Project"}], "energy_above_that_mixture_meV_per_atom": 34}, "notes_on_the_results": {"notes": ["In a separate calculation of its elastic constants at 0 K, a strain lowered the structure's energy, so it came out mechanically unstable. These values are for it undistorted.", "Through its 3 As, Na2 shares edges with 3 Na, and corners with 12 Na (Na–As–Na 98 to 168°). Through its 4 As, Na3 shares edges with 6 Na, and corners with 12 Na (Na–As–Na 98 to 168°). That count leaves out Ag.", "The relaxed crystal is itself among the listed phases, one from Alexandria.", "No moments survive from a start with parallel spins.", "The band gap is direct, at Γ.", "At its size, the gap in r²SCAN+rVV10 is typically 20 to 40% too narrow, by our tests, and can be under half the real one."], "on_the_method": {"known_error": "On compounds with a large volume per atom in our tests, it missed measured formation enthalpies by 0.06 eV per atom and volumes by 1.7% on average. Its competing phases and elements may have used any of our builds. Put on one zero, their energies agreed within 0.13 meV per atom in nine of ten, but about one magnetic run in fifty ended in another state."}}, "run_times": {"relaxation_and_ground_state": ["The learned potential PET-MAD, first guess at the structure, which DFT may not use (16 atoms): 11 s on 4 vCPUs (AMD EPYC).", "r²SCAN+rVV10 single point, 2 runs (16 atoms): 33 s (192 k-points) and 47 s (50 k-points, spin-polarised) on 4 vCPUs (Intel Xeon).", "r²SCAN+rVV10 single point (16 atoms, 256 k-points): 7 s on 16 vCPUs (AMD EPYC).", "r²SCAN+rVV10 relaxation (16 atoms, 72 k-points, 4 steps): 8 s on 16 vCPUs (AMD EPYC).", "r²SCAN+rVV10 single point with band energies (16 atoms, 72 k-points, bands at 56 k-points): 7 s on 16 vCPUs (AMD EPYC).", "r²SCAN+rVV10 single point with band energies (16 atoms, 72 k-points, bands at 3 k-points): 28 s on 4 vCPUs (Intel Xeon).", "Together these used 14 vCPU-minutes."]}}